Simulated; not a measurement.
{"subject": "MgZnO₂ with Hf on 6.25% of the Zn sites (1.3×10²¹ cm⁻³)", "series": ["Dopants on 6.25% of the Zn sites of MgZnO₂ (1.3×10²¹ cm⁻³)", "Hf on Zn in MgZnO₂"], "host": {"name": "MgZnO₂", "space_group": "Pmc2_1", "conventional_vectors_ang": {"a": [-3.265, 0.0, 0.0], "b": [0.0, 5.614, 0.0], "c": [0.0, 0.0, -5.153]}, "about": "Its lattice was relaxed beforehand in our DFT code, with r²SCAN. It's an ordered model of an alloy whose real crystals are usually disordered.", "conduction_edge_at": "Γ", "valence_edge_at": "Γ"}, "cell": {"about": "One neutral dopant in a periodic cell with the undoped lattice, so the dopants form an ordered array, all of them substitutional, with no pairs, clusters or compensating defects. It doesn't show whether so much can be dissolved, or how much of it would be active in a real sample. In particular, one neutral dopant can't form a negative DX centre by taking another's electron.", "formula": "Mg16Zn15O32Hf", "nearest_dopants_apart_ang": 10.0, "vectors_ang": [[6.529, 5.614, 5.153], [-6.529, -5.614, 5.153], [6.529, -5.614, -5.153]]}, "structure": {"method": "r²SCAN in VASP 6.6.1 (our patched build), on a k-mesh of 3×3×3, through Γ, with our own optimiser. PBEsol first relaxed 6 starts with no symmetry in a cell of 64 atoms: the dopant on its site, with its neighbours moved out or in, with a bond broken in either of two ways, and shaken. r²SCAN then relaxed the lowest few there, each with the symmetry that it nearly had, and the best once more with no symmetry and a bond stretched. That search was repeated in a cell of 32 atoms, where free electrons cost more, and its best form, if new, was tried too. A form with less symmetry is taken only if it's lower by about 0.03 eV. In r²SCAN, a dopant whose valence differs from the replaced atom's began with a moment, and unless one is given lost it, or was lower without it. A hybrid's own relaxation, which wasn't run, might trap a carrier that this leaves free.", "known_error": "The search can miss a lower form for a dopant with two or more spare electrons. ", "site": "Zn site, beside 4 O", "point_group": "m", "keeps_the_site's_symmetry": true, "dopant's_move_ang": 0.2, "bonds_ang": ["O 1.945", "O 2.017", "O 2.017", "O 2.020", "O 2.068"], "the_replaced_atom's_bonds_ang": ["O 1.972", "O 1.983", "O 1.983", "O 1.991"], "atoms_near_the_dopant_ang": ["Hf 0.000 0.000 0.000", "O 0.000 1.941 0.136", "O -1.737 -0.994 0.251", "O 1.736 -0.994 0.251", "O 0.000 -0.155 2.014", "O 0.000 -0.067 -2.067", "Mg -1.713 -0.974 2.340", "Mg 1.713 -0.974 2.340", "Zn 0.000 1.954 -2.590", "Mg -1.681 2.890 -0.168", "Mg 1.681 2.890 -0.168", "Mg -1.648 -0.937 -2.775", "Mg 1.648 -0.937 -2.775", "Mg -1.678 -2.910 -0.263", "Mg 1.677 -2.910 -0.263", "Zn 3.385 0.053 -0.258", "Zn -3.385 0.053 -0.258", "Zn 0.000 1.621 2.990", "O 0.000 -3.672 0.372", "O 3.263 1.895 0.386", "O -3.263 1.895 0.386", "O -1.636 -2.815 -2.208", "O 1.636 -2.815 -2.208", "O -1.693 2.869 -2.117", "O 1.693 2.869 -2.117", "O 3.269 -0.004 -2.215", "O -3.269 -0.004 -2.215"]}, "lattice_strain": {"method": "r²SCAN in VASP 6.6.1 (our patched build): the doped cell's stress, less the undoped cell's and corrected for the plane waves' cutoff and the forces left on its atoms, over the host's stiffness. This is the strain that would free the cell, to first order, averaged over the dopant's orientations. It includes the free carriers' own effect. The bands below are at the undoped lattice, and the gap's further change is the undoped host's under this strain, in r²SCAN.", "known_error": "Against measured lattices, for 17 dopants in Si, Ge, diamond, GaAs, GaSb and two oxides, the median error in the strain over the dopants' density was 0.25 Å³, or 9%, with every sign right, which passed our check. In those oxides, Nb's in SrTiO₃ was 1% too large, and Sn's in In₂O₃ 37% too small. It has no layered host.", "mean_linear_strain_percent": 0.657, "by_axis_percent": {"along a": 0.113, "along b": 0.136, "along c": 1.722}, "linear_strain_over_the_dopants'_density_ang3": 4.96, "gap's_further_change_eV": -0.083}, "bands": {"method": "Each method is a self-consistent run in VASP 6.6.1 (our patched build) on the structure above, with a Gaussian smearing of 0.08 eV and no spin–orbit coupling. Our own script unfolds its orbitals by projecting them on the host's Bloch states. A doped cell's band edge is where most of the weight of the host's edge state has gone, so the dopant's own states may lie in the gap beyond it. Where the dopant splits degenerate states, an edge or valley is the mean of those that fold onto one k-point of the cell. Changes are from the same cell with no dopant, and an edge's own shift is against the mean potential at the cores of the host's atoms beyond the dopant's neighbours. A share on an atom is that of the weight within all the atoms' spheres. Carriers count as free where over half of their orbital (or 35%, if that gives a whole number of them) lies on the host's few states nearest the edge, or nearly all on its nearest dozen, and the edge itself holds some. Two filled orbitals that share one such state evenly count as one. The plane waves reach 430 eV, with the PAW files Hf_pv, Mg_GW, O_GW and Zn_GW. Levels are from the doped cell's valence edge, and their ranges are over the k-points that were run. The dopant's own are the states with over a quarter of their weight on it, within the energies that were looked at. For these levels, an edge that isn't well defined is taken as the undoped cell's, aligned by the potential at the cores, or, in a cell with no free carriers or partly filled band, as its lowest empty level, if that is higher.", "known_error": "Which of a dopant's carriers are bound, and its own levels, weren't checked against measurements, and one dopant in a cell can't be a mixture of charge states. Mo on 6.25% of In₂O₃'s In sites has no free electrons here in HSE06, though measured Mo-doped films have 2 to 5×10²⁰ cm⁻³. In our tests on F in ZnO and Al in Si, a cutoff of 620 eV with finer grids moved the meta-GGAs' change of gap, Fermi level and mass by at most 1%. For Al in 54 atoms of Si, a finer k-mesh moved HSE06's by 3%, 1% and under 1%. The array's shape matters. For 147 dopants in two shapes of cell, scaled to one concentration, r²SCAN's change of gap differed by a median of 0.012 eV (28% of it), and for one in ten by over 0.04 eV, or more than its own size.", "HSE06, a screened hybrid": {"k_mesh": "2×2×2, shifted off Γ", "spin": "It was run without spin.", "outcome": "It gives no free carriers.", "undoped_gap_eV": 3.844, "conduction_edge": {"note": "It isn't well defined, since the dopant spreads its weight over levels that lie well apart.", "split_between": [{"shift_eV": -0.795, "weight_percent": 59}, {"shift_eV": 0.897, "weight_percent": 37}]}, "valence_edge": {"shift_eV": -0.071, "weight_kept_percent": 82, "on_the_dopant_percent": 0.1}, "gap_between_the_cell's_filled_and_empty_bands_at_the_k_points_run_eV": 1.192, "impurity_bands_in_the_gap": [{"range_at_its_few_k_points_eV": [3.12, 3.62], "on_the_dopant_percent": 3, "on_its_neighbours_percent": 2, "can_hold_electrons": 2}], "dopant's_own_levels": [{"shell": "d", "lies": "in the conduction band", "mean_eV": 7.44, "range_eV": [7.0, 8.06], "filled_percent": 0, "on_the_dopant_percent": 46}], "energies_looked_at_eV": [-1.2, 8.3], "notes": ["Its k-mesh is too coarse to give a wide band's mean level or filling, and may part one such band into several entries."]}, "r²SCAN, a meta-GGA": {"k_mesh": "3×3×3, through Γ", "spin": "It was run without spin.", "outcome": "It gives no free carriers.", "undoped_gap_eV": 2.658, "conduction_edge": {"note": "It isn't well defined, since the dopant spreads its weight over levels that lie well apart.", "split_between": [{"shift_eV": -0.414, "weight_percent": 69}, {"shift_eV": 1.008, "weight_percent": 26}]}, "valence_edge": {"shift_eV": -0.071, "weight_kept_percent": 83, "on_the_dopant_percent": 0.1}, "gap_between_the_cell's_filled_and_empty_bands_at_the_k_points_run_eV": 0.828, "impurity_bands_in_the_gap": [{"mean_eV": 2.8, "range_eV": [2.32, 2.91], "filled_percent": 100, "on_the_dopant_percent": 3, "on_its_neighbours_percent": 2, "can_hold_electrons": 2}], "dopant's_own_levels": [{"shell": "d", "lies": "in the conduction band", "mean_eV": 6.18, "range_eV": [5.69, 6.95], "filled_percent": 0, "on_the_dopant_percent": 46}], "energies_looked_at_eV": [-1.2, 7.2]}, "TASK, a meta-GGA made for band gaps": {"k_mesh": "3×3×3, through Γ", "spin": "It was run without spin.", "outcome": "It gives no free carriers.", "undoped_gap_eV": 3.779, "conduction_edge": {"note": "It isn't well defined, since the dopant spreads its weight over levels that lie well apart.", "split_between": [{"shift_eV": -0.837, "weight_percent": 48}, {"shift_eV": 0.719, "weight_percent": 47}]}, "valence_edge": {"shift_eV": -0.066, "weight_kept_percent": 82, "on_the_dopant_percent": 0.1}, "gap_between_the_cell's_filled_and_empty_bands_at_the_k_points_run_eV": 1.219, "conduction_band_at_the_level_that_one_electron_for_each_dopant_would_reach": {"slope_over_the_undoped_band's": 0.92, "with_only_the_seven_nearest_put_down_to_the_array": 0.9, "with_the_array's_own_slowing": 0.62, "weight_kept_percent": 69, "on_the_dopant_percent": 1.8, "mostly_in_its_shell": "d", "on_the_replaced_atom_when_undoped_percent": 2.1}, "impurity_bands_in_the_gap": [{"mean_eV": 3.28, "range_eV": [3.01, 3.35], "filled_percent": 100, "on_the_dopant_percent": 3, "on_its_neighbours_percent": 1, "can_hold_electrons": 2}], "dopant's_own_levels": [{"shell": "d", "lies": "in the conduction band", "mean_eV": 7.06, "range_eV": [6.55, 7.83], "filled_percent": 0, "on_the_dopant_percent": 49}], "energies_looked_at_eV": [-1.2, 8.1]}, "LAK, a meta-GGA made for gaps and bonding": {"k_mesh": "3×3×3, through Γ", "spin": "It was run without spin.", "outcome": "It gives no free carriers.", "undoped_gap_eV": 2.852, "conduction_edge": {"note": "It isn't well defined, since the dopant spreads its weight over levels that lie well apart.", "split_between": [{"shift_eV": -0.448, "weight_percent": 67}, {"shift_eV": 0.97, "weight_percent": 28}]}, "valence_edge": {"shift_eV": -0.06, "weight_kept_percent": 81, "on_the_dopant_percent": 0.1}, "gap_between_the_cell's_filled_and_empty_bands_at_the_k_points_run_eV": 0.861, "impurity_bands_in_the_gap": [{"mean_eV": 2.91, "range_eV": [2.46, 3.02], "filled_percent": 100, "on_the_dopant_percent": 3, "on_its_neighbours_percent": 2, "can_hold_electrons": 2}], "dopant's_own_levels": [{"shell": "d", "lies": "in the conduction band", "mean_eV": 6.34, "range_eV": [5.87, 6.89], "filled_percent": 0, "on_the_dopant_percent": 48}], "energies_looked_at_eV": [-1.2, 7.4]}, "agreement": "The methods agree on the number of free carriers."}, "run_times": ["PBEsol relaxation of a doped cell in VASP, 12 runs (32 to 64 atoms): 161 to 2,521 s each on 8 vCPUs (AMD EPYC, Intel Xeon).", "r²SCAN relaxation of a doped cell in VASP, 6 runs (32 to 64 atoms): 633 to 8,457 s each on 32 vCPUs (AMD EPYC, Intel Xeon).", "r²SCAN bands of the doped cell in VASP (64 atoms): 597 s on 32 vCPUs (Intel Xeon).", "r²SCAN bands of the undoped cell in VASP (64 atoms): 362 s on 32 vCPUs (Intel Xeon).", "r²SCAN bands of the undoped cell with carriers in a uniform background in VASP (64 atoms): 513 s on 32 vCPUs (Intel Xeon).", "TASK bands of the doped cell in VASP (64 atoms): 712 s on 32 vCPUs (Intel Xeon).", "TASK bands of the undoped cell in VASP (64 atoms): 498 s on 32 vCPUs (AMD EPYC).", "LAK bands of the doped cell in VASP (64 atoms): 333 s on 32 vCPUs (AMD EPYC).", "LAK bands of the undoped cell in VASP (64 atoms): 369 s on 32 vCPUs (AMD EPYC).", "LAK bands of the undoped cell with carriers in a uniform background in VASP (64 atoms): 473 s on 32 vCPUs (AMD EPYC).", "HSE06 bands of the doped cell in VASP (64 atoms): 3,020 s on 32 vCPUs (Intel Xeon).", "HSE06 bands of the undoped cell in VASP (64 atoms): 3,772 s on 32 vCPUs (Intel Xeon).", "r²SCAN stress of the doped cell in VASP (64 atoms): 1,457 s on 16 vCPUs (AMD EPYC).", "r²SCAN stress of the undoped cell in VASP (64 atoms): 757 s on 16 vCPUs (AMD EPYC)."]}